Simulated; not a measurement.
{"material": "amorphous N₃₈H₃₂Si₃₀ at 2.522 g/cm³", "nominal_atomic_percent": {"H": 32.0, "N": 38.0, "Si": 30.0}, "how_its_cells_were_made": "Learned potentials (NEPs) cooled 6 melts of about 130 atoms (starting temperature 4000 K) at 8.8 to 35 K/ps, at the stated density. Of several coolings of each, the amorphous one of lowest energy was annealed by the learned potential PET-MAD. The amorphous ones were 1 from NEP89 and 5 from the NEP fitted to PBEsol. VASP, in r²SCAN+rVV10 without spin, then relaxed each glass's atoms at 0 K. Springs hindered gas molecules from forming while it was hot. The density is an input. So fast a quench leaves far more dangling bonds than a real film has, and the composition may really crystallise or unmix.", "cell": "Number 6 of 6. One cell's values scatter about the glass's.", "atoms_in_the_cell": {"H": 42, "N": 50, "Si": 39}, "structure": {"method": "A learned potential's quench, last relaxed in r²SCAN+rVV10 by our DFT code.", "cubic_cell_side_angstrom": 10.657, "positions_angstrom": {"H": [[7.91, 7.84, 9.09], [4.3, 6.58, 2.62], [0.9, 2.02, 4.76], [1.91, 8.92, 6.78], [8.9, 10.04, 10.37], [1.92, 7.17, 5.08], [10.23, 5.4, 0.32], [3.33, 9.44, 8.76], [6.48, 1.66, 10.65], [4.83, 0.59, 10.08], [3.67, 9.84, 3.02], [3.92, 7.52, 5.95], [4.12, 9.93, 0.79], [7.22, 1.88, 2.6], [10.21, 4.41, 8.54], [4.95, 1.21, 2.18], [5.99, 10.39, 2.71], [7.9, 8.89, 1.46], [1.34, 10.41, 5.47], [0.76, 7.88, 10.07], [1.14, 0.08, 7.9], [7.05, 4.23, 1.74], [2.5, 5.55, 3.37], [0.56, 4.59, 3.94], [10.16, 1.18, 6.32], [7.01, 8.06, 3.67], [1.96, 10.36, 10.22], [4.51, 8.18, 4.3], [1.35, 5.15, 1.42], [0.5, 6.58, 8.84], [4.01, 9.57, 5.38], [10.2, 9.19, 7.57], [2.06, 8.67, 3.31], [6.33, 9.65, 10.16], [8.02, 1.35, 0.35], [8.6, 9.96, 8.35], [5.31, 3.95, 3.14], [4.61, 6.1, 0.97], [5.35, 8.33, 1.84], [3.16, 8.38, 10.08], [0.95, 6.6, 2.99], [3.06, 5.49, 10.2]], "N": [[0.42, 5.78, 6.32], [7.98, 9.51, 5.42], [7.77, 7.9, 1.25], [3.27, 1.7, 7.17], [1.92, 8.11, 7.39], [4.71, 5.58, 4.85], [9.86, 10.08, 10.04], [4.59, 1.23, 9.33], [9.22, 5.87, 2.88], [7.27, 4.43, 4.44], [7.82, 10.5, 8.0], [4.41, 6.92, 8.48], [2.69, 5.5, 7.53], [0.9, 0.13, 2.96], [0.44, 1.69, 0.42], [1.73, 9.98, 0.5], [9.31, 3.6, 6.01], [5.24, 3.0, 5.73], [7.23, 4.44, 9.82], [3.32, 1.2, 4.46], [9.94, 8.3, 7.16], [10.32, 8.54, 4.33], [10.27, 8.49, 1.71], [6.53, 5.2, 7.02], [8.81, 0.06, 3.05], [4.08, 9.56, 8.08], [6.75, 7.08, 3.76], [7.25, 1.09, 10.31], [5.98, 8.69, 10.03], [7.78, 6.91, 8.74], [9.37, 3.0, 3.19], [4.34, 3.66, 3.11], [4.76, 4.04, 8.73], [8.5, 6.59, 5.8], [0.94, 3.19, 7.4], [9.41, 4.97, 8.26], [4.96, 3.24, 0.59], [6.28, 8.26, 7.12], [9.44, 1.95, 8.68], [6.94, 2.53, 7.77], [5.56, 6.08, 0.59], [2.59, 3.82, 5.33], [6.0, 10.43, 3.73], [2.47, 3.04, 9.71], [2.58, 2.05, 1.61], [1.24, 0.71, 8.69], [0.74, 4.32, 1.36], [5.7, 0.38, 6.58], [9.47, 6.08, 0.18], [7.66, 1.64, 5.11]], "Si": [[10.47, 0.99, 9.66], [1.61, 0.79, 4.42], [10.17, 9.68, 3.02], [7.96, 5.96, 4.08], [6.21, 4.48, 0.56], [7.16, 6.79, 7.16], [1.65, 4.56, 6.59], [9.2, 7.06, 1.57], [8.42, 3.11, 4.61], [9.5, 5.2, 6.57], [4.32, 10.42, 4.21], [10.31, 4.39, 2.81], [6.41, 4.07, 8.34], [3.43, 4.69, 4.11], [7.8, 1.41, 8.74], [5.9, 4.58, 5.52], [5.05, 6.92, 3.83], [3.74, 5.42, 8.89], [3.29, 7.12, 7.18], [6.93, 9.79, 6.77], [0.27, 8.99, 0.21], [6.14, 7.69, 0.76], [4.21, 2.44, 1.96], [4.41, 0.53, 7.78], [2.02, 2.17, 8.25], [10.07, 2.44, 7.09], [9.23, 8.34, 5.62], [0.55, 7.13, 7.49], [3.6, 2.44, 5.64], [7.62, 0.11, 4.25], [6.42, 1.89, 6.27], [8.5, 5.6, 9.54], [4.2, 2.83, 9.78], [5.24, 8.36, 8.54], [1.54, 2.99, 0.54], [8.67, 1.71, 2.11], [1.46, 0.75, 1.49], [1.18, 7.69, 3.93], [3.17, 8.74, 0.89]]}}, "density": {"method": "It's an input.", "g_per_cm3": 2.52}, "pressure": {"method": "The static pressure at that density, in r²SCAN+rVV10 by our DFT code.", "known_error": "It was within 1.5 GPa of VASP's in 19 films. It depends on the quench, and isn't a prediction of a deposited film's stress.", "gpa": 4.8}, "thermal_conductivity": {"method": "Calculated by the harmonic theory of Allen and Feldman, in r²SCAN+rVV10 without spin, by our plane-wave PAW DFT code. That relaxed the cell's atoms again at its volume, to 0.003 eV/Å, and found its force constants by perturbation theory, at 500 eV and the k-point (¼, ¼, ¼). They were interpolated to 4×4×4 wavevectors, with the long-ranged forces of the Born charges. A mode's diffusivity sums its couplings to the others by the heat flux, and we gave that sum's delta function a Gaussian's standard deviation of 1.8 meV, which is four spacings of the lower half of the modes. The modes have Bose–Einstein statistics, and the structure is frozen at every temperature. Anharmonicity, the long free paths of sound waves, any electrons' heat and a film's interfaces are left out.", "known_error": "It failed its check, and can read far too low. For 17 films of silicon nitride, silicon and carbon at room temperature, it gave a median 0.7 of the measured value, and 0.4 to 1.0 for eight in ten. It told them apart no better than one constant does. Hydrogenated silicon came out at a third of the measured value, and a bulk diamond-like carbon at under a tenth. Three carbon films read 0.8 to 1.5 at room temperature, and 0.4 to 0.9 at 100 K.", "at_300_k_w_per_m_k": 1.02, "along_x_y_and_z_at_300_k_w_per_m_k": [1.06, 1.02, 0.967], "by_temperature_w_per_m_k": {"100 K": 0.401, "150 K": 0.622, "200 K": 0.79, "250 K": 0.917, "300 K": 1.02, "400 K": 1.15, "500 K": 1.24, "600 K": 1.29}}, "dielectric_response": {"method": "Perturbation theory in r²SCAN+rVV10 by our DFT code, on a shifted 2×2×2 mesh, with the ions' part from the harmonic modes at Γ. One soft mode can dominate that part in a cell.", "known_error": "These weren't checked against measurements, and defect levels in a quenched cell's gap can inflate them. In 16 cells the electronic constant was a median 7% above that of a method in VASP, and the static one 11%.", "electronic_dielectric_constant": 3.88, "static_dielectric_constant": 7.35, "mean_born_charges_e": {"H": -0.05, "N": -2.28, "Si": 2.98}}, "run_times": ["r²SCAN+rVV10 relaxation, perturbation theory with a field and Allen–Feldman sums in our DFT code (131 atoms): 908 s on 16 vCPUs (AMD EPYC)."]}